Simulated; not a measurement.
{"formula": "BaBAsO5", "space_group": "P3_121", "property": "quasiparticle band gap", "method": {"name": "G₀W₀ from r²SCAN, without phonons or spin–orbit coupling, but for the values that name the coupling", "program": "dft", "known_error": "In our tests on 11 crystals to which it gave over 7 eV, G₀W₀ from r²SCAN missed the measured band gap by 0.45 eV on average and by up to 0.9, and was too wide in all five oxides and too narrow in three of four fluorides."}, "notes": ["For the gap with spin–orbit coupling, each band edge is moved as the coupling moves it in r²SCAN.", "Excitons absorb light below this gap: by some tens of meV in a covalent semiconductor, by up to several tenths of an eV in an oxide, and by 1 to 4 eV where molecular ions or separate groups, such as NO₂⁻ or VO₄³⁻, hold them.", "The DFT code gives the quasiparticle levels, and our own scripts extrapolate them in plane waves and k-points and interpolate them onto a denser mesh of k-points."], "caution": "Some of these results are doubtful; see the notes after them.", "structure": {"cell": {"a": 7.32, "c": 7.122}, "sites": [["Ba", "3a", 0.3905, 0, "1/3"], ["B", "3a", 0.9037, 0, "1/3"], ["As", "3b", 0.3951, 0, "5/6"], ["O", "3b", 0.9715, 0, "5/6"], ["O", "6c", 0.1438, 0.3225, 0.023], ["O", "6c", 0.1508, 0.5845, 0.3151]], "relaxed_in": "r²SCAN", "starting_structure": "a measured one from the Crystallography Open Database"}, "values": {"band_gap_eV": 7.24, "gap_type": "direct, or nearly so", "valence_top_at": "Γ", "conduction_bottom_at": "Γ", "least_direct_gap_eV": 7.24, "numerical_error_eV": 0.08, "quasiparticle_weight_at_valence_top": 0.81, "quasiparticle_weight_at_conduction_bottom": 0.85, "gap_between_the_same_states_in_r²SCAN_eV": 4.58, "gap_between_the_same_states_with_bare_exchange_eV": 14.8, "band_gap_with_spin_orbit_eV": 7.24, "least_direct_gap_with_spin_orbit_eV": 7.24}, "ground_state": {"method": "r²SCAN", "program": "dft", "energy_above_hull_meV_per_atom": 0, "band_gap_eV": 4.58, "magnetic_order": "none"}, "notes_on_the_results": {"notes": ["Other k-points, in another valley or along a flat band, lie so near an edge in energy that whether the gap is direct is too close to tell. Taken at face value, the valence band is 0.05 eV lower at M than at Γ.", "On 24 k-points, with the screening and the empty bands cut off at 100 eV, G₀W₀'s gap is an unconverged 6.87 eV. Extrapolating the mesh, from 8 and 24 points, changes that by −0.01 eV. Extrapolating the basis, by runs with harder PAW files and cutoffs of up to 260 eV on a coarser mesh, and by a remainder that is fitted to higher cutoffs in small cells, changes it by +0.38 eV. The numerical error is about ±0.08 eV, mostly from the basis.", "Spin–orbit coupling changes r²SCAN's gap by under 0.02 eV.", "The remaining notes are on the crystal's structure and ground state.", "The crystal's relaxation began in space group P3_1 with 24 atoms in the primitive cell, and ended within 0.03 Å of the higher symmetry of space group P3_121."]}, "run_times": {"this_property": ["G₀W₀@r²SCAN quasiparticle energies with their ground state, 3 runs (24 atoms): from 23 s (3 k-points, 837 bands, 100 eV screening cutoff) to 46 s (3 k-points, 894 bands, 105 eV screening cutoff) on 4 vCPUs (AMD EPYC), summing to 1.7 min.", "G₀W₀@r²SCAN quasiparticle energies with their ground state, 2 runs (24 atoms): 43 s (3 k-points, 1,677 bands, 165 eV screening cutoff) and 48 s (24 k-points, 837 bands, 100 eV screening cutoff) on 16 vCPUs (AMD EPYC).", "G₀W₀@r²SCAN quasiparticle energies with their ground state (24 atoms, 3 k-points, 3,233 bands, 260 eV screening cutoff): 59 s on 60 vCPUs (Intel Xeon).", "r²SCAN single point with band energies (24 atoms, 4×4×4 k-mesh, bands at 4 k-points): 23 s on 4 vCPUs (AMD EPYC).", "r²SCAN+SOC single point with band energies (24 atoms, 4×4×4 k-mesh, with a search for the band edges over many further k-points): 29 s on 16 vCPUs (AMD EPYC).", "Together these used 99 vCPU-minutes."]}}